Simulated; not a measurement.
{"formula": "YAc(BO3)2", "space_group": "C2/c", "property": "orbital make-up of the electronic states", "method": {"name": "r²SCAN, with Löwdin's projections of the states", "program": "our DFT code", "known_error": "In our tests on 61 crystals, our DFT code and VASP agreed within 0.05 eV on a centre and 1 point on a share nine times in ten, but another choice of orbitals often changes a share by 10 to 60% of itself, and typically moves a centre by 0.1 eV, or by 0.3 for an early metal's d and 0.7 for a metal's p."}, "notes": ["Our DFT code projects the states on free atoms' orbitals, made orthogonal by Löwdin's method, and our own script averages over energy, so counts and shares are approximate.", "A shell's centre is the mean energy of the middle 80% of its filled states, over all its element's atoms, and its marks are the means around their 10% and 90% points. Its count includes its share of the bonds, so a formally empty shell has one too.", "What a shell has below the lowest energy that is counted, as in the 2s bands of N, O and F, is left out, so its count can be short.", "Energies are from the valence-band top, and states are counted down to −12 eV. A shell may have gaps between its marks, so its centre is a mean and needn't be a level. Weight in a distant band can pull a mark far out, and the centre too.", "The shares of the highest filled and the lowest empty state are means over any states that are degenerate with them. Those within 0.3 eV can differ, since a flatter band nearby can outweigh that state.", "The rest of the states lies in shells that aren't named, such as most elements' outer s, or in no orbital, as between the atoms. At the lowest empty state it is so large that the named shells are a poor description. Most metals' empty p shells aren't projected on, so their neighbours' counts and shares take in part of that weight.", "The d shells of Y and Ac are wide enough to take in part of the neighbours' states, so their weight in the filled states can be too high.", "The f shell of Ac is empty in the free atom, so its count is mixed in from other states, and its weight in the filled states depends much on the projection.", "r²SCAN puts the empty f levels of Ac too low, so their share of the lowest empty states can be too high.", "The values leave out spin–orbit coupling.", "The remaining notes are on the crystal's structure and ground state.", "The gap in r²SCAN is typically 20 to 30% too narrow, by our tests."], "structure": {"cell": {"a": 8.25, "b": 9.809, "c": 6.523, "beta": 108.97}, "sites": [["Y", "4e", 0, 0.0906, 0.25], ["Ac", "4e", 0, 0.6517, 0.25], ["B", "8f", 0.2461, 0.381, 0.2276], ["O", "8f", 0.0952, 0.114, 0.6147], ["O", "8f", 0.1634, 0.2591, 0.1715], ["O", "8f", 0.1894, 0.4967, 0.1073]], "relaxed_in": "r²SCAN", "starting_structure": "a calculated one from the Alexandria database"}, "values": {"filled_shells": {"Y 4d": {"electrons_per_atom": 1.1, "centre_eV": -3.31, "lower_mark_eV": -5.7, "upper_mark_eV": -1.1}, "Ac 6d": {"electrons_per_atom": 1.0, "centre_eV": -2.97, "lower_mark_eV": -5.3, "upper_mark_eV": -1.1}, "Ac 5f": {"electrons_per_atom": 0.4, "centre_eV": -2.51, "lower_mark_eV": -5.3, "upper_mark_eV": -0.7}, "B 2p": {"electrons_per_atom": 1.0, "centre_eV": -4.34, "lower_mark_eV": -5.1, "upper_mark_eV": -3.2}, "O 2p": {"electrons_per_atom": 4.8, "centre_eV": -2.64, "lower_mark_eV": -5.4, "upper_mark_eV": -0.8}}, "shares_within_0.3_eV_of_the_valence_band_top_percent": {"O 2p": 96, "Ac 5f": 1, "Ac 6d": 1, "Y 4d": 1, "the rest": 1}, "shares_within_0.3_eV_of_the_conduction_band_bottom_percent": {"Y 4d": 41, "B 2p": 16, "O 2p": 9, "Ac 6d": 8, "Ac 5f": 6, "the rest": 20}, "shares_of_the_highest_filled_state_percent": {"O 2p": 97, "Ac 5f": 1, "Ac 6d": 1, "the rest": 1}, "shares_of_the_lowest_empty_state_percent": {"B 2p": 9, "Ac 6d": 3, "Y 4d": 2, "O 2p": 2, "Ac 5f": 2, "the rest": 82}}, "ground_state": {"method": "r²SCAN", "program": "our DFT code", "energy_above_hull_meV_per_atom": 27, "magnetic_order": "none"}, "run_times": {"this_property": ["Our DFT code, r²SCAN single point with density of states (20 atoms, 4×4×4 k-mesh, 9×9×9 k-mesh for the density of states): 58 s on 16 vCPUs (Intel Xeon)."]}}